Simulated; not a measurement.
{"formula": "TaPd12Zn3", "space_group": "P4/mmm", "property": "optical response and colour of a metal", "method": {"name": "r²SCAN", "program": "dft", "known_error": "In our tests on 21 metals, its reflectance near 633 nm missed the measured one by 4 percentage points in the median, but by 19 to 28 in copper, TiN and AuAl₂, and in an earlier test by 38 in VN."}, "notes": ["The spectrum is that of independent particles, without local fields or spin–orbit coupling. The free electrons' damping isn't calculated, but taken as 0.1 eV. The transitions between bands are smeared by 0.1 eV, and their lifetimes, which would smooth peaks and dips, are left out.", "A reflectance is a flat surface's at normal incidence, and the colour is that of its mirror reflection in daylight. They and ε are means over polarisations. The film is free-standing and has that mean ε, and the sunlight is AM1.5G. The sphere is far smaller than the wavelength, and a value for a range is a mean over photon energy. The dip is the lowest clear local minimum from 390 to 750 nm, and its place is only rough.", "The lowest plasmon is taken as the first energy at which ε₁ rises through zero with an ε₂ under 2, or under 5 if that zero is sharp."], "structure": {"cell": {"a": 3.895, "c": 15.528}, "sites": [["Ta", "1a", 0, 0, 0], ["Pd", "1c", 0.5, 0.5, 0], ["Pd", "1d", 0.5, 0.5, 0.5], ["Pd", "2h", 0.5, 0.5, 0.2498], ["Pd", "4i", 0, 0.5, 0.124], ["Pd", "4i", 0, 0.5, 0.3762], ["Zn", "1b", 0, 0, 0.5], ["Zn", "2g", 0, 0, 0.2554]], "relaxed_in": "r²SCAN", "starting_structure": "a calculated one from the Alexandria database"}, "values": {"unscreened_plasma_energy_of_free_electrons_eV": 3.76, "least_unscreened_plasma_energy_over_polarisations_eV": 2.78, "polarisation_of_plasmon_and_onset": "across c", "lowest_plasmon_eV": null, "interband_onset_eV": null, "reflectance_percent": {"450 nm": 55, "550 nm": 66, "633 nm": 66, "650 nm": 65}, "permittivity_at_633_nm": {"ε1": -8.4, "ε2": 32}, "dip_in_reflectance": {"wavelength_nm": 420, "reflectance_percent": 52}, "interband_ε2": {"0.5 eV": 81, "0.75 eV": 70, "1 eV": 37, "1.25 eV": 27, "1.5 eV": 29, "2 eV": 30, "3 eV": 14, "5 eV": 5.7}, "plasmonic_quality_−ε1/ε2_at_633_nm": 0.26, "colour_CIELAB": {"L*": 85, "a*": -4, "b*": 9, "C*": 10}, "sunlight_absorbed_by_an_opaque_piece_percent": 36, "daylight_through_a_10_nm_film_percent": 17, "width_of_hyperbolic_range_eV": 0.0, "absorption_of_a_small_sphere_in_water_um2_per_um3": {"400 to 700 nm": 14, "700 to 1350 nm": 4.3}, "mean_interband_ε2_from_800_to_2500_nm": 46}, "ground_state": {"method": "r²SCAN", "program": "dft", "energy_above_hull_meV_per_atom": 49, "magnetic_order": "none"}, "notes_on_the_results": {"notes": ["The free electrons' plasma energy is 3.76 eV (4.2 across c and 2.8 along c). The plasmon is given for light polarised across c, where the crystal conducts best. That polarisation's ε₁ first rises through zero at 1.28 eV, but with an ε₂ of 29 that is too damped to count as a plasmon. That polarisation has no plasmon up to 24 eV.", "Up to 8 eV, the mean ε₂ of the transitions between bands has a local peak of 36 at 1.8 eV. For light polarised across c, the ε₂ of the transitions between bands is already over 1 at 0.3 eV, the lowest energy that is looked at, so no onset is given.", "The absorption of a small sphere of it in water has no strong, clear peak between 0.5 and 5 eV, but rises to 93 μm² per μm³ by 5 eV. The sphere's plasmon needs ε₁ near −3.5 and a small ε₂.", "From 0.40 eV to 0.66 eV, ε₁ is negative for one polarisation and positive for another. But to count as hyperbolic it has to be larger in size than ε₂ in both, and no such range is 0.05 eV wide. Within that stretch it comes nearest at 0.48 eV, where ε is −46 + 86i across c and 7.4 + 109i along c."]}, "run_times": {"this_property": ["r²SCAN single point with independent-particle optics (16 atoms, 256 k-points, 128-point k-mesh for the optics, 272 bands, k·p interpolation between the k-points): 5.1 min on 4 vCPUs (Intel Xeon)."]}}